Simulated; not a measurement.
{"formula": "La5V2O12", "space_group": "C2", "property": "relaxed structure and formation energy", "method": {"name": "r²SCAN+U (U = 1 eV on V)", "program": "dft", "known_error": "On oxides and halides with a U in our tests, it missed measured formation enthalpies by 0.03 eV per atom and volumes by 1% on average. Its competing phases and elements may have used any of our builds. Put on one zero, their energies agreed within 0.13 meV per atom in nine of ten, but about one magnetic run in fifty ended in another state."}, "notes": ["A learned potential took the relaxation's first steps, and DFT finished it. No distortion of lower symmetry was looked for, except any that an order of spins or orbitals brings, so the crystal may be unstable against one.", "The hull is built from a list of measured and predicted phases of these elements, in the same method. Most of those were relaxed by a learned potential and then loosely by DFT, which in a few left the potential's cell as it was.", "The energies of the metals with a U, and of O₂, F₂ and Cl₂, each have a shift that is fitted to measured formation enthalpies.", "A label such as La1 counts that element's sites, in the structure's order.", "The formation energy is relative to double hcp La, V's fitted energy and O₂'s fitted energy.", "In our tests on six oxides and oxyhalides of Ti or V with one d electron, the gap in r²SCAN with a U was 0.1 to 0.7 eV too narrow in three, but about 0.8 too wide in the three whose measured gaps are only 0.1 to 0.2 eV.", "r²SCAN+U can choose the wrong magnetic order, or give one to a crystal that really has none.", "A U can give moments to a compound with one d electron that really has none, as it does the metal SrVO₃, and VO₂, whose ions really pair.", "With a U, an order of the d orbitals can distort a crystal far more than it really does."], "caution": "Some of these results are doubtful; see the notes after them.", "values": {"formation_energy_eV_per_atom": -3.418, "energy_above_hull_meV_per_atom": 26, "band_gap_eV": 1.47, "gap_is_direct": false, "least_direct_gap_eV": 1.56, "density_g_per_cm3": 5.73, "volume_Å3_per_atom": 15.07, "magnetic_order": "ferromagnetic", "kind_of_order_is_decided_in_this_method": false, "net_moment_μB_per_formula_unit": 1.0, "dimensions_of_bonding": 3, "is_polar": true, "nearest_neighbours_Å": {"V–O": 1.73, "La–O": 2.41}, "neighbours": {"La1": "6 O (4 at 2.42 and 2 at 2.56 Å) [LaO₆ octahedron, angles 78 to 103°]", "La2 and La3": "7 O at 2.41 to 2.59 Å", "V1": "6 O (2 at 1.73, 2 at 1.85 and 2 at 2.25 Å) [VO₆ octahedron, uneven bonds, angles 71 to 100°]", "V2": "6 O (2 at 1.83, 2 at 1.89 and 2 at 2.21 Å) [VO₆ octahedron, uneven bonds, angles 74 to 100°]", "O1": "2 V at 1.73 and 2.21 Å (93° apart) and 1 La at 2.56 Å", "O2": "2 V at 1.89 and 2.25 Å and 2 La at 2.41 Å", "O3 and O4": "1 V at 1.83 to 1.85 Å and 3 La at 2.45 to 2.59 Å", "O5 and O6": "4 La at 2.42 to 2.46 Å"}, "shortest_distances_of_other_pairs_Å": {"V–V": 2.88, "La–V": 3.36, "La–La": 3.71}, "lowest_mixture_of_other_formulas": [{"formula": "La11V4O26", "space_group": "P-1", "share_of_atoms": 0.925, "formation_energy_eV_per_atom": -3.459, "structure_is_from": "the Materials Project"}, {"formula": "LaVO3", "space_group": "Pnma", "share_of_atoms": 0.075, "formation_energy_eV_per_atom": -3.264}], "energy_above_that_mixture_meV_per_atom": 26}, "structure": {"cell": {"a": 12.691, "b": 6.089, "c": 7.765, "beta": 107.44}, "sites": [["La", "2a", 0, 0, 0], ["La", "4c", 0.1879, 0.4975, 0.8554], ["La", "4c", 0.1917, 0.4996, 0.3353], ["V", "2b", 0, 0.2006, 0.5], ["V", "2b", 0, 0.7275, 0.5], ["O", "4c", 0.0015, 0.0182, 0.672], ["O", "4c", 0.0013, 0.5022, 0.3333], ["O", "4c", 0.1501, 0.2599, 0.5727], ["O", "4c", 0.1507, 0.7477, 0.5731], ["O", "4c", 0.1552, 0.7503, 0.0808], ["O", "4c", 0.1556, 0.2483, 0.0815]], "relaxed_in": "r²SCAN+U (U = 1 eV on V)", "before_relaxation": {"source": "a calculated one from the Alexandria database", "space_group": "C2/m", "cell": {"a": 12.835, "b": 5.998, "c": 7.821, "beta": 107.49}, "sites": [["La", "2a", 0, 0, 0], ["La", "4i", 0.3107, 0, 0.6662], ["La", "4i", 0.3119, 0, 0.1453], ["V", "4h", 0, 0.2303, 0.5], ["O", "4i", 0.0012, 0, 0.675], ["O", "4i", 0.4992, 0, 0.6643], ["O", "8j", 0.1526, 0.2541, 0.5743], ["O", "8j", 0.1555, 0.2495, 0.0802]]}}, "notes_on_the_results": {"notes": ["Another state ties with parallel spins, which are shown by convention.", "The lowest orders that were compared lie within 1 meV per magnetic atom of each other, so in this method the crystal would order only below about 10 K, if at all, unless other pairs of spins couple more strongly.", "The crystal's relaxation began in space group C2/m with 19 atoms in the primitive cell, and didn't keep that symmetry.", "Through its 6 O, La1 shares edges with 2 La, and corners with 8 La (La–O–La 120 to 123°) and 4 V. Through its 7 O, La2 shares edges with 7 La and 2 V, and corners with 3 La. Through its 7 O, La3 shares edges with 6 La and 2 V, and corners with 3 La and 2 V. Through its 6 O, each V shares edges with 4 La and 2 V, and corners with 4 La.", "Another structure of this formula, one from Alexandria in space group C2/m, lies 18 meV per atom above the crystal.", "The magnetic order is undecided, since the lowest states are too close to rank with confidence.", "The gap depends on the order: in r²SCAN+U and on the same k-points, another state, with opposed spins and no net moment, has a gap that is 0.05 eV wider.", "Occupations of the d shells' natural orbitals, out of 1 for each spin, with U = 1 eV on V: V1, majority 0.39, 0.36, 0.29, 0.28 × 2 and minority 0.37, 0.36, 0.29, 0.27, 0.25; V2, majority 0.97, 0.37, 0.28, 0.25, 0.24 and minority 0.32, 0.27, 0.20 × 2, 0.11.", "The electrons with a U may settle in several states, and this is the lowest that a search found in this cell. The orbitals with a U have less symmetry than the starting structure, and the atoms were free to follow.", "The band gap is indirect, from the zone-boundary point k = (0.5, 0.5, −0.5) to the zone-boundary point k = (1, 0, −0.5). Both edges of the gap belong to the majority spin. The least direct gap within one spin lies at the zone-boundary point k = (0.5, 0.5, −0.5). Here k is in the reciprocal axes of the conventional cell."]}, "run_times": {"relaxation_and_ground_state": ["The learned potential PET-OMat, first guess at the structure, which DFT may not use (19 atoms): 14 s on 4 vCPUs (AMD EPYC).", "r²SCAN+U single point, 14 runs (19 atoms): from 14 s (36 k-points, spin-polarised) to 3.1 min (144 k-points, spin-polarised) on 4 vCPUs, summing to 9.9 min.", "r²SCAN+U single point, 9 runs (spin-polarised): from 12 s (19 atoms, 36 k-points) to 1.8 min (38 atoms, 72 k-points) on 16 vCPUs, summing to 5.2 min.", "r²SCAN+U search for the lowest filling of the orbitals, 3 runs (19 atoms, 15 k-points, spin-polarised, light settings): 18 s to 2.0 min each on 4 vCPUs (Intel Xeon), summing to 2.8 min.", "r²SCAN+U relaxation (19 atoms, 72 k-points, spin-polarised, 10 steps): 3.2 min on 4 vCPUs (AMD EPYC 7R32).", "r²SCAN+U relaxation (19 atoms, 36 k-points, spin-polarised, 2 steps): 4 s on one H100 GPU.", "r²SCAN+U single point with band energies (19 atoms, 144 k-points, bands at 109 k-points, spin-polarised): 81 s on 16 vCPUs (AMD EPYC).", "r²SCAN+U single point with band energies (19 atoms, 144 k-points, bands at 45 k-points, spin-polarised): 5 s on one H100 GPU.", "r²SCAN+U single point with band energies (19 atoms, 144 k-points, bands at 41 k-points, spin-polarised): 3.4 min on 4 vCPUs (Intel Xeon Platinum 8488C).", "Together these used 3.0 vCPU-hours and 9 s of an H100."]}}